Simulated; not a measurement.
{"formula": "Sr5Nb4O15", "space_group": "P-3c1", "property": "the electronic and static permittivities, Born charges and optical vibrations at Γ", "method": {"name": "the dielectric response, starting from the crystal as relaxed in revPBE", "program": "our DFT code", "run_in": "revPBE", "as_run": ["Our DFT code calculated the response to a field and the vibrations at Γ by perturbation theory in revPBE, for the relaxed crystal."], "by_quantity": ["birefringence: revPBE, of the electrons alone, at long wavelengths; in size", "refractive index: revPBE, of the electrons alone, at long wavelengths"], "in_general": "Perturbation theory gives the electronic permittivity and, except in most magnets, the Born charges. Where it can't take the ground state's functional, another stands in. Harmonic vibrations give the ions' part. Against measurements, r²SCAN's electronic permittivity was typically 5% off (HSE06's 2%), at worst 31% high or 66% low, and the top frequency 3%. Across 120 crystals, r²SCAN's static permittivity was typically 4% off below 20, and 21% above. Our DFT code gives the electrons' response and force constants. A repeat uses VASP. Our own scripts take slopes where runs give only forces or Berry phases, impose symmetry and sum rules, find the modes, and apply Gonze and Lee's formulas."}, "notes": ["Our DFT code calculated the response to a field and the vibrations at Γ by perturbation theory in revPBE, for the relaxed crystal."], "caution": "Some of these results are doubtful; see the notes after them.", "values": {"electronic_permittivity": 4.78, "static_permittivity": null, "refractive_index": 2.186, "birefringence": 0.154, "lowest_optical_vibration_at_Γ_in_cm⁻¹": 12, "highest_vibration_at_Γ_without_the_longitudinal_shift_in_cm⁻¹": 801, "highest_vibration_at_Γ_with_the_longitudinal_shift_in_cm⁻¹": 802}, "structure": {"cell": {"a": 5.745, "c": 23.447}, "sites": [["Sr", "2a", 0, 0, 0.25], ["Sr", "4d", "1/3", "2/3", 0.0289], ["Sr", "4d", "1/3", "2/3", 0.3576], ["Nb", "4c", 0, 0, 0.0917], ["Nb", "4d", "1/3", "2/3", 0.1976], ["O", "6f", 0.4559, 0, 0.25], ["O", "12g", 0.0951, 0.3279, 0.4434], ["O", "12g", 0.1188, 0.334, 0.6546]], "relaxed_in": "revPBE", "starting_structure": "a measured one from the Crystallography Open Database"}, "notes_on_the_results": {"notes": ["Electronic permittivity ε∞, with the ions held: 5.00 in the plane of a and b and 4.34 along c, with a mean of 4.78. Well below the gap and above the vibrations, the mean gives a refractive index of 2.186, and the birefringence is 0.154, with the lower index for a field along c.", "Born charges in e, as means over directions, with their range over an element's sites: Sr +2.38 to +3.01, Nb +5.87 to +7.29, O −2.96 to −2.37.", "The static permittivity is too unsure to count as a result. A polar vibration, at 12 cm⁻¹, is too near zero to tell whether the crystal would distort, since for such a vibration a real frequency under 36 cm⁻¹ can't be told from an imaginary one. As calculated, the static permittivity would be 3024 in the plane of a and b and 31.7 along c, with a mean of 2026. The polar vibrations' mean frequency, weighted by what each adds and taken over inverse squares, is only roughly 13 cm⁻¹.", "Optical vibrations at Γ, without the longitudinal shift, run from 12 to 801 cm⁻¹, and number 141. The lowest one's kinetic energy is 79% O, 10% Nb and 10% Sr, and the highest one's 97% O. With the field that a long polar wave brings, the highest frequency in any direction is 802 cm⁻¹."], "on_the_method": {"caveats": ["The static permittivity is too unsure to count as a result. A polar vibration, at 12 cm⁻¹, is too near zero to tell whether the crystal would distort, since for such a vibration a real frequency under 36 cm⁻¹ can't be told from an imaginary one."]}}, "run_times": {"this_calculation": ["Our DFT code, revPBE DFPT Γ-point phonons, permittivity and Born charges with their ground state (48 atoms, 36 k-points, further k-points of its own for the field's response): 5.0 min on 16 vCPUs (Intel Xeon)."]}}